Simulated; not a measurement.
{"formula": "Ce3AuS6", "space_group": "Cmc2_1", "property": "magnetic ground state among collinear orders", "method": {"name": "r²SCAN", "program": "dft", "known_error": "On compounds of Ce, Yb and the actinides in our tests, it told rightly whether a magnet has a net moment or is an antiferromagnet in 29 of 41, and gave moments to 30 of 43 that have no magnetic order. Its competing phases and elements may have used any of our builds. Put on one zero, their energies agreed within 0.13 meV per atom in nine of ten, but about one magnetic run in fifty ended in another state."}, "notes": ["The moments are spins alone, and a site's is that within a sphere whose radius is about 0.4 of its atom's shortest bond.", "A label such as Ce2 counts that element's sites, in the structure's order.", "The values with spin–orbit coupling rest on a further run, with no atom moved and the spins started along c. All the others leave it out.", "r²SCAN leaves the 4f electron of trivalent Ce at the Fermi level, which can make an insulator a metal. A partly filled 4f shell has several states in r²SCAN, and a calculation can end in one that is up to 0.1 eV per atom above the lowest.", "Beside the open 4f shell of trivalent Ce, Eu or Yb, the gap in r²SCAN usually opens at the 4f levels, and was 4 to 8 times too narrow in our tests on five oxides.", "The moment on Ce is the spin alone, without the orbital moment, which opposes the spin and is usually larger."], "caution": "Some of these results are doubtful; see the notes after them.", "values": {"magnetic_order": "antiferromagnetic", "kind_of_order_is_decided_in_this_method": false, "net_moment_μB_per_formula_unit": 0.0, "site_moments_μB": {"Ce2": [0.58, -0.58], "S1": [0.03, -0.03]}, "with_spin_orbit": {"sizes_of_spin_moments_μB": {"Ce": {"from": 0.01, "to": 0.57}}}, "without_it_on_the_same_k_points": {"sizes_of_spin_moments_μB": {"Ce": {"from": 0.01, "to": 0.58}}}, "list_of_orders": [{"order": "the ground state's order (spins opposed in all of the Ce2–Ce2 pairs at 4.29 Å, all at 5.36 Å, all at 5.78 Å and none at 6.85 Å)", "energy_meV_per_magnetic_atom": -1.0}, {"order": "spins opposed in all of the Ce2–Ce2 pairs at 4.29 Å, none at 5.36 Å, all at 5.78 Å and all at 6.85 Å", "energy_meV_per_magnetic_atom": -0.6}, {"order": "spins opposed in half of the Ce2–Ce2 pairs at 4.29 Å, half at 5.36 Å, half at 5.78 Å and none at 6.85 Å", "energy_meV_per_magnetic_atom": -0.5}, {"order": "spins opposed in half of the Ce2–Ce2 pairs at 4.29 Å, half at 5.36 Å, half at 5.78 Å and all at 6.85 Å", "energy_meV_per_magnetic_atom": -0.5}, {"order": "parallel spins", "energy_meV_per_magnetic_atom": 0}]}, "structure": {"cell": {"a": 10.839, "b": 13.347, "c": 6.603}, "sites": [["Ce", "4a", 0, 0.1083, 0], ["Ce", "8b", 0.1789, 0.3974, 0.0896], ["Au", "4a", 0, 0.2992, 0.6262], ["S", "4a", 0, 0.2732, 0.2633], ["S", "4a", 0, 0.4707, 0.7928], ["S", "8b", 0.1596, 0.0283, 0.2922], ["S", "8b", 0.1766, 0.2278, 0.831]], "relaxed_in": "r²SCAN", "starting_structure": "a calculated one from the Alexandria database"}, "ground_state": {"method": "r²SCAN", "program": "dft", "energy_above_hull_meV_per_atom": 70}, "notes_on_the_results": {"notes": ["By their coarse meshes of k-points, the list's energies can be several meV off.", "The magnetic order is undecided, since the lowest states are too close to rank with confidence. One of them has a net moment of 1.0 μB per formula unit, and the values are for another. Spins are parallel out to 3.88 Å, and opposed in all of the Ce2–Ce2 pairs at 4.29 Å and in all at 5.36 Å. The spins form alternating (001) layers, 3.3 Å apart. The pairs that S bridges at over 140° are Ce–S–Ce at 5.36 Å (145°) and 5.78 Å (160°), all opposed.", "This is the lowest state found from 17 collinear starts. The list's distances and energies, per magnetic atom, are from rougher runs with fewer k-points, on the structure relaxed from parallel spins. With the full k-points, and relaxed only where that promised a gain, this state lies 1.0 meV per magnetic atom below parallel spins. Relaxing this order promised next to no gain, so its structure is the one to which the parallel start relaxed. The list leaves out further states, from −0.5 up. The atoms that count as magnetic here are 2/3 of the Ce."]}}